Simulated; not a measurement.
{"formula": "La5Sn3", "space_group": "P6_3/mcm", "property": "magnetic ground state among collinear orders", "method": {"name": "r²SCAN", "program": "dft", "known_error": "On metals with no moment on V to Ni or in an f shell in our tests, it told rightly whether a magnet has a net moment or is an antiferromagnet in 4 of 7, gave moments to 7 of 18 that have no magnetic order, and made weak magnets' moments several times too large. Its competing phases and elements may have used one too. Put on one zero, their energies agreed within 0.13 meV per atom in nine of ten, but about one magnetic run in fifty ended in another state."}, "notes": ["The moments are spins alone, and a site's is that within a sphere whose radius is about 0.4 of its atom's shortest bond.", "A label such as La1 counts that element's sites, in the structure's order.", "The values with spin–orbit coupling rest on a further run, with no atom moved and the spins started along c. All the others leave it out.", "The polarisation is averaged over about 0.1 eV.", "r²SCAN can give a metal moments that are too large, or that the real one lacks, and can choose the wrong order."], "caution": "Some of these results are doubtful; see the notes after them.", "values": {"magnetic_order": "ferromagnetic", "kind_of_order_is_decided_in_this_method": true, "net_moment_μB_per_formula_unit": 2.9, "magnetisation_T": 0.12, "site_moments_μB": {"La1": 0.33, "La2": 0.21, "Sn": -0.06}, "spin_polarisation_at_fermi_level_percent": 63, "with_spin_orbit": {"sizes_of_spin_moments_μB": {"La": 0.24}, "net_spin_moment_μB_per_formula_unit": 2.79}, "without_it_on_the_same_k_points": {"sizes_of_spin_moments_μB": {"La": 0.24}, "net_spin_moment_μB_per_formula_unit": 2.79}, "list_of_orders": [{"order": "parallel spins", "energy_meV_per_magnetic_atom": 0}, {"order": "spins opposed in half of the La1–La1 pairs at 3.47 Å (0.2 μB on only 7/10 of the La)", "energy_meV_per_magnetic_atom": 12.7}, {"order": "parallel spins (0.2 μB on only 1/5 of the La)", "energy_meV_per_magnetic_atom": 22}, {"order": "no moments", "energy_meV_per_magnetic_atom": 43}]}, "structure": {"cell": {"a": 9.624, "c": 6.936}, "sites": [["La", "4d", "1/3", "2/3", 0], ["La", "6g", 0.2619, 0, 0.25], ["Sn", "6g", 0.6167, 0, 0.25]], "relaxed_in": "r²SCAN", "starting_structure": "a calculated one from the Materials Project"}, "ground_state": {"method": "r²SCAN", "program": "dft", "energy_above_hull_meV_per_atom": 0}, "notes_on_the_results": {"notes": ["By their coarse meshes of k-points, the list's energies can be several meV off.", "This is the lowest state found from eight collinear starts. The list's distances and energies, per La, are from rougher runs with fewer k-points, on the structure relaxed from parallel spins. With the two compared states relaxed and with the full k-points, the best other state lies 12.0 meV per La higher."]}}